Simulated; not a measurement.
{"formula": "K3LuF6", "space_group": "C2/m", "property": "electric field gradients and quadrupole couplings", "method": {"name": "r²SCAN", "program": "dft", "known_error": "In our tests on 74 crystals, 83 quadrupole couplings of various elements lay typically 10% from the measured ones, and within 25% four times in five, though small ones can be far off."}, "notes": ["The gradients are for atoms at rest. Vzz is the tensor's principal value of largest size. A coupling is the size of eQVzz/h, for the isotope's tabulated quadrupole moment Q (Stone, IAEA, INDC(NDS)-0833, 2021). A site's number counts its element's sites in the structure's order.", "Spin–orbit coupling is left out, which can move the gradients at and beside Lu. In our tests it moved some heavy elements' by next to nothing, and Bi's in Bi₂Se₃ by over half.", "The remaining notes are on the crystal's structure and ground state.", "r²SCAN puts Lu's filled 4f levels above fluorine's 2p band, so a fluoride's gap can be too narrow in r²SCAN. In our tests two Lu fluorides' gaps lay 1.2 to 1.3 eV under those with Y in place of Lu, against 0.2 to 0.3 in HSE06.", "The gap of a halide in r²SCAN is typically 25 to 35% too narrow, by our tests."], "caution": "Some of these results are doubtful; see the notes after them.", "structure": {"cell": {"a": 10.886, "b": 6.369, "c": 6.415, "beta": 124.08}, "sites": [["K", "2a", 0, 0, 0], ["K", "4i", 0.2458, 0, 0.7219], ["Lu", "2d", 0, 0.5, 0.5], ["F", "4i", 0.2826, 0, 0.1613], ["F", "8j", 0.07, 0.2668, 0.3498]], "relaxed_in": "r²SCAN", "starting_structure": "a calculated one from the Alexandria database"}, "values": {"sites": {"K1": {"Vzz_1e21_V_per_m2": -1.38, "asymmetry": 0.1, "Vzz_axis": "at 43° to its shortest bond (to F)", "isotope": "39K", "quadrupole_coupling_size_MHz": 2.01, "highest_NQR_line_MHz": 1.01}, "K2": {"Vzz_1e21_V_per_m2": -1.7, "asymmetry": 0.64, "Vzz_axis": "towards a neighbouring F", "isotope": "39K", "quadrupole_coupling_size_MHz": 2.48, "highest_NQR_line_MHz": 1.32}, "Lu": {"Vzz_1e21_V_per_m2": -3.11, "asymmetry": 0.72, "isotope": "175Lu", "quadrupole_coupling_size_MHz": 263, "highest_NQR_line_MHz": 53.2}, "F1": {"Vzz_1e21_V_per_m2": 1.27, "asymmetry": 0.54}, "F2": {"Vzz_1e21_V_per_m2": 1.03, "asymmetry": 0.85}}}, "ground_state": {"method": "r²SCAN", "program": "dft", "energy_above_hull_meV_per_atom": 23, "magnetic_order": "none"}, "notes_on_the_results": {"notes": ["Where the asymmetry is near 1, Vzz's sign and axis say little.", "The remaining notes are on the crystal's structure and ground state.", "The crystal's relaxation began in space group P-1 with 10 atoms in the primitive cell, and ended within 0.03 Å of the higher symmetry of space group C2/m.", "Another structure of this formula, one from the Materials Project in space group P2_1/c, lies 10 meV per atom below the crystal."]}, "run_times": {"this_property": ["r²SCAN single point with electric field gradients (10 atoms, 6×6×6 k-mesh): 7 s on 16 vCPUs (AMD EPYC)."]}}